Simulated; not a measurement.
{"formula": "Co", "space_group": "P6_3/mmc", "property": "relaxed structure and ground state", "method": {"name": "r²SCAN", "program": "VASP 6.6.1", "in_general": "The crystal is relaxed with density functional theory in VASP, a plane-wave PAW code, using r²SCAN, a meta-GGA functional, with spin. DFT starts from a learned potential's guess (PET-MAD or PET-OMat) where that lies near the starting structure, and from the starting structure too where the guess goes far. A few collinear magnetic orders are tried wherever a moment survives, and the relaxation keeps the starting symmetry unless such an order lowers it. All this is at 0 K, for perfectly ordered crystals, without zero-point energy, spin–orbit coupling, a Hubbard U or long-range dispersion forces. VASP gives the energies, forces and stresses, and our own optimiser moves the atoms and the cell, with the stress corrected for the finite cutoff.", "caveats": ["In our tests r²SCAN made most magnetic metals' net moments too large, a few by over half. A weak moment can be several times too large, and even a large one may not be real."]}, "notes": ["In our tests r²SCAN made most magnetic metals' net moments too large, a few by over half. A weak moment can be several times too large, and even a large one may not be real."], "structure": {"cell": {"a": 2.467, "c": 4.017}, "sites": [["Co", "2c", "1/3", "2/3", 0.25]], "relaxed_in": "r²SCAN", "starting_structure": "a measured one from the Crystallography Open Database", "before_relaxation": {"space_group": "P6_3/mmc", "cell": {"a": 2.507, "c": 4.07}, "sites": [["Co", "2c", "1/3", "2/3", 0.25]]}}, "values": {"volume_Å3_per_atom": 10.59, "density_g_per_cm3": 9.24, "formation_energy_eV_per_atom": 0.032, "cohesive_energy_eV_per_atom": 4.67, "band_gap_eV": 0.0, "magnetic_order": "ferromagnetic", "net_spin_moment_μB_per_formula_unit": 1.74, "largest_atomic_spin_moment_μB": 1.88}, "measured": ["Measured at an unlisted temperature: a = 2.507 Å and c = 4.070 Å (Taylor and Floyd, Acta Crystallographica, 1950; COD 9010967). The relaxed volume is 4.4% smaller."], "notes_on_the_results": {"notes": ["Relaxed Co: space group P6_3/mmc, 2 atoms in the primitive cell, 10.59 Å³ per atom, 9.24 g/cm³", "Neighbours: Co has 12 Co (6 at 2.46 and 6 at 2.47 Å) [anticuboctahedron].", "Formation energy: 0.032 eV per atom, from ferromagnetic fcc Co (space group Fm-3m, lower in r²SCAN than its usual form).", "Magnetism: ferromagnetic, with a net moment of 1.74 μB per formula unit (μ₀M = 1.912 T). The moments within atomic spheres, whose radii are about 0.4 of each atom's shortest bond and so grow with it, are Co 1.88 μB.", "This is the lowest state found from nine collinear starts. On the structure relaxed from parallel spins, rougher runs with fewer k-points give the states these energies in meV per Co, by the share of Co–Co pairs that are opposed: parallel, 0; 1/4 at 2.47 Å, half at 3.49 Å and 1/3 at 4.28 Å, +172; half at 2.47 Å, 2/3 at 3.49 Å and 5/9 at 4.28 Å, +272; half at 2.47 Å, all at 3.49 Å and 2/3 at 4.28 Å, +301. With each relaxed and with the full k-points, the best other state lies 141 meV per Co higher. The list leaves out further states, from +323 up.", "Band gap (r²SCAN): none, so it is a metal. The density of states at the Fermi level, averaged over about 0.1 eV, is 0.79 per eV per atom. Its spin polarisation is 68%, in favour of the minority spin."]}, "run_times": {"this_calculation": ["VASP, r²SCAN single point, 9 runs (light settings): from 23 s (2 atoms, 2,250 k-points) to 3.5 min (4 atoms, 1,280 k-points, spin-polarised) on 4 vCPUs (AMD EPYC), summing to 14 min.", "VASP, r²SCAN single point, 3 runs (spin-polarised, light settings): from 5.4 min (4 atoms, 1,500 k-points) to 8.6 min (8 atoms, 640 k-points) on 16 vCPUs (AMD EPYC), summing to 21 min.", "The learned potential PET-OMat, finite-difference Hessian to precondition DFT's relaxation, 5 runs: from 8 s (2 atoms) to 10 s (8 atoms) on 4 vCPUs (AMD EPYC), summing to 45 s.", "VASP, r²SCAN relaxation, 5 runs (spin-polarised): from 2.2 min (2 atoms, 2,560 k-points, 4 steps) to 39 min (8 atoms, 240 k-points, 6 steps) on 16 vCPUs, summing to 68 min.", "VASP, r²SCAN single point with band energies (2 atoms, 5,733 k-points, bands at 356 k-points, spin-polarised): 2.0 min on 16 vCPUs (AMD EPYC).", "Together these used 25 vCPU-hours."]}}